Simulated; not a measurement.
{"formula": "C10H12O3", "space_group": "P-1", "property": "relaxed structure and formation energy", "method": {"name": "r²SCAN+rVV10", "program": "dft", "known_error": "On molecular and organic crystals with hydrogen in our tests, none with a Hubbard U, it put 14 formation energies 0.1 eV per atom below their measured enthalpies, and made volumes 5% too small, on average. Its competing phases and elements may have used any of our builds. Put on one zero, their energies agreed within 0.13 meV per atom in nine of ten, but about one magnetic run in fifty ended in another state."}, "notes": ["The hull is built from a list of measured and predicted phases of these elements, in the same method. Most of those were relaxed by a learned potential and then loosely by DFT, which in a few left the potential's cell as it was.", "The formation energy leaves out zero-point energy, which matters with so much hydrogen.", "The cohesive energy is relative to free atoms, and not to free molecules.", "An organic compound can lie far above the hull and still keep, since its bonds change only over high barriers.", "The groups are judged by their atoms' distances, and leave out bonds to metals.", "A label such as C1 counts that element's sites, in the structure's order.", "The formation energy is relative to graphite, H₂ molecules and O₂ molecules.", "Our list of phases has no other structure of this formula, so none was compared.", "In a crystal of molecules, the gap in r²SCAN+rVV10 was typically 35 to 45% narrower than by G₀W₀ in our tests."], "structure": {"cell": {"a": 5.005, "b": 7.94, "c": 11.61, "alpha": 76.07, "beta": 82.2, "gamma": 78.56}, "sites": [["C", "2i", 0.0162, 0.2338, 0.2176], ["C", "2i", 0.0069, 0.0665, 0.6528], ["C", "2i", 0.0772, 0.5856, 0.813], ["C", "2i", 0.1178, 0.874, 0.6875], ["C", "2i", 0.2931, 0.4594, 0.4109], ["C", "2i", 0.3114, 0.5111, 0.7503], ["C", "2i", 0.3354, 0.8682, 0.9559], ["C", "2i", 0.3502, 0.7952, 0.628], ["C", "2i", 0.4082, 0.2498, 0.0792], ["C", "2i", 0.4532, 0.6149, 0.6575], ["H", "2i", 0.0449, 0.1361, 0.718], ["H", "2i", 0.032, 0.4983, 0.1166], ["H", "2i", 0.0017, 0.8629, 0.0582], ["H", "2i", 0.2149, 0.9113, 0.3502], ["H", "2i", 0.1, 0.1253, 0.5657], ["H", "2i", 0.1133, 0.4156, 0.3919], ["H", "2i", 0.3082, 0.4165, 0.5069], ["H", "2i", 0.3098, 0.3206, -0.0017], ["H", "2i", 0.2555, 0.6029, 0.3886], ["H", "2i", 0.3828, 0.3698, 0.7743], ["H", "2i", 0.4547, 0.8775, 0.5541], ["H", "2i", 0.4685, 0.3473, 0.119], ["O", "2i", 0.1781, 0.7817, 0.0392], ["O", "2i", 0.2382, 0.1467, 0.1605], ["O", "2i", 0.2811, 0.0257, 0.9105]], "relaxed_in": "r²SCAN+rVV10", "before_relaxation": {"source": "a measured one from the Crystallography Open Database", "space_group": "P-1", "cell": {"a": 5.117, "b": 8.054, "c": 11.9, "alpha": 75.44, "beta": 80.55, "gamma": 78.14}, "sites": [["C", "2i", 0.0164, 0.2376, 0.2175], ["C", "2i", 0.0292, 0.0596, 0.6557], ["C", "2i", 0.0691, 0.5827, 0.8146], ["C", "2i", 0.1274, 0.8665, 0.691], ["C", "2i", 0.2911, 0.4757, 0.399], ["C", "2i", 0.304, 0.5053, 0.7549], ["C", "2i", 0.3362, 0.8691, 0.9538], ["C", "2i", 0.3603, 0.7846, 0.6346], ["C", "2i", 0.4113, 0.2499, 0.0823], ["C", "2i", 0.4541, 0.6049, 0.6649], ["H", "2i", 0.0214, 0.1111, 0.721], ["H", "2i", 0.033, 0.496, 0.1214], ["H", "2i", 0.057, 0.849, 0.049], ["H", "2i", 0.1467, 0.9203, 0.3683], ["H", "2i", 0.1503, 0.1108, 0.5921], ["H", "2i", 0.163, 0.5329, 0.3446], ["H", "2i", 0.2166, 0.3868, 0.4574], ["H", "2i", 0.328, 0.313, 0.0105], ["H", "2i", 0.3311, 0.5599, 0.4355], ["H", "2i", 0.351, 0.381, 0.782], ["H", "2i", 0.458, 0.869, 0.5701], ["H", "2i", 0.469, 0.332, 0.114], ["O", "2i", 0.1798, 0.7813, 0.0364], ["O", "2i", 0.2414, 0.1482, 0.1636], ["O", "2i", 0.2845, 0.025, 0.9106]]}}, "values": {"formation_energy_eV_per_atom": -0.306, "energy_above_hull_meV_per_atom": 156, "cohesive_energy_eV_per_atom": 4.85, "band_gap_eV": 3.72, "gap_is_direct": false, "least_direct_gap_eV": 3.8, "density_g_per_cm3": 1.37, "volume_Å3_per_atom": 8.74, "magnetic_order": "none", "covalent_groups_of_non_metals_per_formula_unit": {"C10H12O3": 1}, "dimensions_of_bonding": 0, "is_polar": false, "nearest_neighbours_Å": {"H–O": 1.02, "C–H": 1.08, "C–O": 1.23, "C–C": 1.39}, "neighbours": {"C1": "1 O at 1.37 Å and 2 C at 1.39 and 1.40 Å", "C2 and C5": "3 H at 1.09 Å and 1 C at 1.49 to 1.50 Å", "C3, C6 and C8": "1 H at 1.08 to 1.09 Å and 2 C at 1.39 to 1.40 Å (C–C–C 120 to 123°)", "C4 and C10": "3 C at 1.39 to 1.50 Å", "C7": "2 O at 1.23 and 1.31 Å (125° apart) and 1 C at 1.50 Å", "C9": "2 H at 1.10 Å (108° apart), 1 O at 1.40 Å and 1 C at 1.50 Å (O–C–C 109°)", "H1, H2, H4, H5, H6, H7, H8, H9, H10, H11 and H12": "1 C at 1.08 to 1.10 Å", "H3": "1 O at 1.02 Å, facing 1 O at 1.56 Å (O–H···O 175°)", "O1": "1 H at 1.02 Å and 1 C at 1.31 Å", "O2": "2 C at 1.37 and 1.40 Å (117° apart)", "O3": "1 C at 1.23 Å"}, "lowest_mixture_of_other_formulas": [{"formula": "H2O", "space_group": "R-3", "share_of_atoms": 0.36, "formation_energy_eV_per_atom": -1.067, "structure_is_from": "the Materials Project"}, {"formula": "C", "share_of_atoms": 0.34}, {"formula": "CH4", "space_group": "I-43m", "share_of_atoms": 0.3, "formation_energy_eV_per_atom": -0.258, "structure_is_from": "the Materials Project"}], "energy_above_that_mixture_meV_per_atom": 156}, "measured": ["The calculation began from the structure of COD 8101726 (Adohi-Krou et al., Zeitschrift für Kristallographie - New Crystal Structures 220, 157, 2005)."], "notes_on_the_results": {"notes": ["DFT reaches this structure both by itself and after a learned potential has taken the relaxation's first steps. No distortion of lower symmetry was looked for, except any that an order of spins or orbitals brings, so the crystal may be unstable against one.", "Its volume ends 5% smaller than in the measured structure from which it began. The calculation leaves out thermal and zero-point expansion.", "The strongest bonds, judged by their lengths, form separate C₁₀H₁₂O₃ groups, and the shortest contact between those is H–O at 1.56 Å. Between atoms other than H it is O–O at 2.58 Å.", "No moments survive from a start with parallel spins.", "The band gap is indirect, from the zone-boundary point k = (0.5, 0, 0.5) to a point near k = (0.21, 0.02, −0.16). The least direct gap lies at a point near k = (0.38, 0.1, 0.04). Here k is in the reciprocal axes of the conventional cell."]}, "run_times": {"relaxation_and_ground_state": ["The learned potential PET-MAD, first guess at the structure, which DFT may not use (50 atoms): 29 s on 4 vCPUs (Intel Xeon).", "r²SCAN+rVV10 single point, 2 runs (50 atoms, 24 k-points, spin-polarised): 15 to 16 s each on 16 vCPUs (Intel Xeon).", "r²SCAN+rVV10 relaxation, 4 runs (50 atoms): from 11 s (24 k-points, 2 steps) to 39 s (112 k-points, 2 steps) on 16 vCPUs, summing to 83 s.", "r²SCAN+rVV10 single point with band energies, 3 runs (50 atoms, 24 k-points): from 6 s (bands at 52 k-points) to 15 s (bands at 15 k-points) on 16 vCPUs, summing to 29 s.", "Together these used 40 vCPU-minutes."]}}